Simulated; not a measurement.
{"formula": "Mg", "space_group": "P6_3/mmc", "property": "the optical frequencies, with the atoms that move in each", "method": {"name": "lattice dynamics at Γ, starting from the crystal as relaxed in OFR2", "program": "VASP 6.6.1", "run_in": "OFR2", "as_run": ["VASP calculated the vibrations at Γ from displacements in OFR2, for the relaxed crystal."], "in_general": "The harmonic frequencies at the zone centre of the primitive cell are calculated in the ground state's own method and magnetic order, for a metal or an insulator. They leave out the longitudinal shift, anharmonicity and the rest of the zone, so they can't show that a crystal is stable. Against 15 or more crystals' measurements, r²SCAN's and HSE06's highest frequency was typically 2 or 3% off, more if soft. Our DFT code gives the force constants, or VASP the forces on displaced atoms, from which our own scripts take them. The scripts impose the crystal's symmetry and the acoustic sum rule, and find the modes."}, "notes": ["VASP calculated the vibrations at Γ from displacements in OFR2, for the relaxed crystal."], "values": {"lowest_optical_vibration_at_Γ_in_cm⁻¹": 132, "highest_vibration_at_Γ_without_the_longitudinal_shift_in_cm⁻¹": 262}, "structure": {"cell": {"a": 3.142, "c": 5.15}, "sites": [["Mg", "2c", "1/3", "2/3", 0.25]], "relaxed_in": "OFR2", "starting_structure": "a measured one from the Crystallography Open Database"}, "notes_on_the_results": {"notes": ["Optical vibrations at Γ in cm⁻¹: 132 (×2), 262.", "The root mean square of all the frequencies at Γ, with the three acoustic ones as zero, is 132 cm⁻¹."]}, "run_times": {"this_calculation": ["VASP, OFR2 forces in one displaced cell for Γ phonons, 4 runs (2 atoms, 5,733 k-points): 38 to 68 s each on 16 vCPUs, summing to 3.4 min."]}}